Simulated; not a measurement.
{"formula": "Fr5PuO6", "space_group": "C2/m", "property": "refractive index and optical absorption", "method": {"name": "r²SCAN+rVV10 by independent particles, moved to HSE06's gap, without excitons, local fields, phonons or spin–orbit coupling", "program": "dft", "known_error": "We have no test on magnets, and in our tests on 54 other crystals with direct gaps over 1.2 eV, it missed the refractive index measured below the gap by 3% on average."}, "notes": ["In a magnet one shift for all transitions is crude, and those within an ion's own shell, which colour many such crystals, are missing. With Pu, spin–orbit coupling could lower the edge by anything from almost nothing to about 1.2 eV, and no value from this spectrum is corrected for that. If p, d or f levels of Pu form a band edge, spin–orbit coupling mixes them, which can brighten a weak or forbidden transition, though not one that parity forbids. r²SCAN+rVV10 misplaces the f levels of Pu, so the transitions from or to them are unreliable.", "Spin–orbit coupling, which is left out, splits a partly filled f shell, and may change the gap and this spectrum markedly.", "The onsets share the error of HSE06's gap. We have no test on such magnets, and in our tests on four magnetic dioxides of actinides HSE06 missed the measured gap by 0.3 eV on average.", "Coordinates of k are in the reciprocal axes of the conventional cell.", "The remaining notes are on the crystal's structure and ground state.", "Nearly all the compounds of Fr from which the hull is built are copies of like elements' compounds, so a missing competing phase is likelier than usual.", "A partly filled 5f shell has several states in r²SCAN, and a calculation can end in one that is up to 0.1 eV per atom above the lowest, with another gap and another ranking of the magnetic orders.", "r²SCAN puts the filled 5f levels of plutonium too high and the empty ones too low, so the real gap may be much wider than r²SCAN's, as it was by 1.5 to 2 eV in our tests of three dioxides.", "With spin–orbit coupling a gap in r²SCAN+rVV10 is usually too narrow, so it needn't be nearer the real one than the gap without.", "r²SCAN+rVV10 can choose the wrong magnetic order, or give one to a crystal that really has none."], "caution": "The crystal's structure or ground state is in some doubt; see the notes after the results.", "structure": {"cell": {"a": 7.184, "b": 12.442, "c": 6.922, "beta": 109.46}, "sites": [["Fr", "2a", 0, 0, 0], ["Fr", "4g", 0, 0.3332, 0], ["Fr", "4h", 0, 0.1666, 0.5], ["Pu", "2d", 0, 0.5, 0.5], ["O", "4i", 0.3334, 0, 0.6886], ["O", "8j", 0.1736, 0.3865, 0.6772]], "relaxed_in": "r²SCAN+rVV10", "starting_structure": "a guess, made by putting other elements into another crystal's structure, with its cell estimated from like compounds, by learned potentials and a fit to DFT's volumes"}, "values": {"refractive_index_at_long_wavelengths": 1.99, "electronic_permittivity": 3.96, "refractive_index_at_589_nm": 2.06, "refractive_index_at_589_nm_by_polarisation": {"at 3° from a": 2.04, "along b": 2.05, "nearly perpendicular to the ab plane": 2.08}, "birefringence_at_long_wavelengths": 0.03, "birefringence_at_589_nm": 0.034, "abbe_number": 17, "onset_of_direct_absorption_at_1_per_μm_eV": 3.47, "onset_above_band_gap_eV": 0.12, "onset_of_direct_absorption_at_10_per_μm_eV": 3.62, "direct_absorption_at_589_nm_per_μm": 0, "efficiency_of_an_ideal_solar_cell_0.5_μm_thick_by_direct_absorption_percent": 1.4}, "ground_state": {"method": "r²SCAN+rVV10", "program": "dft", "energy_above_hull_meV_per_atom": 0, "magnetic_order": "ferromagnetic", "kind_of_order_is_decided_in_this_method": false}, "notes_on_the_results": {"notes": ["Every transition is moved up by 1.06 eV, which makes the least direct gap 3.38 eV, as in HSE06. The band gap in HSE06 is 3.35 eV, and without phonons nothing is absorbed between the two.", "The transition across r²SCAN+rVV10's least direct gap, at the zone-boundary point k = (0.5, 0.5, −0.5), is forbidden or nearly so: its Kane energy 2|p|²/m is under 0.01 eV. The first transition at that point whose mean Kane energy is 1 eV or more lies 2.43 eV higher.", "The polarisations' onsets lie close together: their spread, from where one reaches 1 per μm to where all do, is 0.03 eV.", "Up to 10 eV, the mean ε₂, smoothed by 0.1 eV, has 5 peaks, of which the lowest in energy and the most prominent are 2.9 at 3.9 eV, 4.1 at 6.0 eV, 4.0 at 6.9 eV and 2.6 at 7.7 eV.", "The remaining notes are on the crystal's structure and ground state.", "The ground state's moments on plutonium are the spins alone, without the orbital moments that spin–orbit coupling brings. The real moments on plutonium, and their order, may be quite different, or they may vanish.", "The magnetic order is undecided, since the lowest states are too close to rank with confidence."]}, "run_times": {"this_property": ["HSE06 single point with band energies, 2 runs (12 atoms, 3×3×3 k-mesh, bands at 6 k-points, spin-polarised): 9.5 to 14 min each on 32 vCPUs (Intel Xeon).", "PBEsol+U single point, 2 runs (12 atoms, 12 k-points, spin-polarised): 23 to 24 s each on 4 vCPUs (Intel Xeon).", "PBEsol+U search for the lowest filling of the orbitals (12 atoms, 12 k-points, spin-polarised, light settings): 2.9 min on 4 vCPUs (Intel Xeon).", "r²SCAN+rVV10 single point with independent-particle optics, 2 runs (12 atoms, 160 k-points, spin-polarised): 59 s (1 k-point for the optics, 34 empty bands) and 14 min (66 empty bands, k·p interpolation between the k-points) on 16 vCPUs (Intel Xeon).", "Together these used 17 vCPU-hours."]}}